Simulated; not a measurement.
{"formula": "Zr7Pt3", "space_group": "P6_3mc", "property": "relaxed structure and formation energy", "method": {"name": "r²SCAN", "program": "dft", "known_error": "On alloys and other crystals with few anions or none in our tests, it missed measured formation enthalpies by 0.05 eV per atom and volumes by 1.5% on average. Its competing phases and elements may have used any of our builds. Put on one zero, their energies agreed within 0.13 meV per atom in nine of ten, but about one magnetic run in fifty ended in another state."}, "notes": ["A learned potential took the relaxation's first steps, and DFT finished it. No distortion of lower symmetry was looked for, except any that an order of spins or orbitals brings, so the crystal may be unstable against one.", "The values with spin–orbit coupling rest on a further run, with no atom moved. All the others leave it out.", "The hull is built from a list of measured and predicted phases of these elements, in the same method. Most of those were relaxed by a learned potential and then loosely by DFT, which in a few left the potential's cell as it was.", "In our tests the cohesive energies of 22 transition metals missed by 0.4 eV per atom on average, and a compound carries its elements' errors in proportion.", "The states at the Fermi level are averaged over about 0.1 eV.", "A label such as Zr1 counts that element's sites, in the structure's order.", "The formation energy is relative to ω-Zr (lower in r²SCAN than its usual form) and fcc Pt.", "Our list of phases has no other structure of this formula, so none was compared."], "values": {"formation_energy_eV_per_atom": -0.741, "energy_above_hull_meV_per_atom": 6, "cohesive_energy_eV_per_atom": 6.43, "band_gap_eV": 0.0, "states_at_fermi_level_per_eV_per_atom": 1.04, "unenhanced_sommerfeld_coefficient_mJ_per_K2_per_mol_of_atoms": 2.46, "density_g_per_cm3": 9.39, "volume_Å3_per_atom": 21.64, "magnetic_order": "none", "formation_energy_with_spin_orbit_eV_per_atom": -0.749, "band_gap_with_spin_orbit_eV": 0.0, "states_at_fermi_level_with_spin_orbit_per_eV_per_atom": 0.98, "dimensions_of_bonding": 3, "is_polar": true, "nearest_neighbours_Å": {"Zr–Pt": 2.69}, "neighbours": {"Zr1": "3 Pt at 2.84 Å and 9 Zr (6 at 3.30 and 3 at 3.36 Å)", "Zr2": "4 Pt (1 at 2.70, 2 at 2.72 and 1 at 3.37 Å) and 11 Zr at 3.24 to 3.78 Å", "Zr3": "4 Pt (2 at 2.69 and 2 at 3.26 Å, the nearest two 97° apart) and 10 Zr at 3.21 to 3.48 Å", "Pt": "9 Zr (6 at 2.69 to 2.84 and 3 at 3.26 to 3.37 Å)"}, "lowest_mixture_of_other_formulas": [{"formula": "Zr2Pt", "space_group": "I4/mcm", "share_of_atoms": 0.6, "formation_energy_eV_per_atom": -0.825, "structure_is_by_analogy": true}, {"formula": "Zr3Pt", "space_group": "I-42m", "share_of_atoms": 0.4, "formation_energy_eV_per_atom": -0.63, "structure_is_from": "our own calculations"}], "energy_above_that_mixture_meV_per_atom": 6}, "structure": {"cell": {"a": 9.257, "c": 5.831}, "sites": [["Zr", "2b", "1/3", "2/3", 0], ["Zr", "6c", 0.1362, 0.8638, 0.1606], ["Zr", "6c", 0.4582, 0.5418, 0.4498], ["Pt", "6c", 0.1882, 0.8118, 0.7205]], "relaxed_in": "r²SCAN", "before_relaxation": {"source": "a calculated one from the Alexandria database", "space_group": "P6_3mc", "cell": {"a": 9.268, "c": 5.841}, "sites": [["Zr", "2b", "1/3", "2/3", 0], ["Zr", "6c", 0.1349, 0.8651, 0.1529], ["Zr", "6c", 0.4583, 0.5417, 0.434], ["Pt", "6c", 0.1892, 0.8108, 0.7114]]}}, "notes_on_the_results": {"notes": ["No lower state came from starting with parallel or opposed spins."]}, "run_times": {"relaxation_and_ground_state": ["The learned potential PET-MAD, first guess at the structure, which DFT may not use (20 atoms): 14 s on 4 vCPUs (AMD EPYC).", "r²SCAN single point, 2 runs (20 atoms): 29 s (96 k-points, light settings) and 77 s (36 k-points, spin-polarised) on 4 vCPUs (Intel Xeon).", "r²SCAN single point, 19 runs (20 atoms): from 15 s to 61 s (both of those: 96 k-points, spin-polarised, light settings) on 16 vCPUs (Intel Xeon), summing to 9.2 min.", "r²SCAN relaxation (20 atoms, 112 k-points, 7 steps): 41 s on 16 vCPUs (Intel Xeon).", "r²SCAN single point with band energies (20 atoms, 175 k-points, bands at 72 k-points): 38 s on 16 vCPUs (Intel Xeon).", "r²SCAN single point with density of states (20 atoms, 80 k-points, 640-point k-mesh for the density of states): 21 s on 16 vCPUs (Intel Xeon).", "r²SCAN+SOC single point with density of states (20 atoms, 80 k-points, 640-point k-mesh for the density of states): 77 s on 16 vCPUs (Intel Xeon).", "Together these used 3.4 vCPU-hours."]}}